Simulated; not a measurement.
{"formula": "Li2MgHg4Cd", "space_group": "R-3m", "property": "electric field gradients and quadrupole couplings", "method": {"name": "r²SCAN", "program": "dft", "known_error": "These runs use's own PAW data, which differ from the ground state's."}, "notes": ["The gradients are for atoms at rest. Vzz is the tensor's principal value of largest size. A coupling is the size of eQVzz/h, for the isotope's tabulated quadrupole moment Q (Stone, IAEA, INDC(NDS)-0833, 2021). A site's number counts its element's sites in the structure's order.", "Spin–orbit coupling is left out, which can move the gradients at and beside Hg. In our tests it moved some heavy elements' by next to nothing, and Bi's in Bi₂Se₃ by over half."], "caution": "Some of these results are doubtful; see the notes after them.", "structure": {"cell": {"a": 4.826, "c": 23.71}, "sites": [["Li", "6c", 0, 0, 0.2483], ["Mg", "3a", 0, 0, 0], ["Hg", "6c", 0, 0, 0.1216], ["Hg", "6c", 0, 0, 0.3723], ["Cd", "3b", 0, 0, 0.5]], "relaxed_in": "r²SCAN", "starting_structure": "a calculated one from the Alexandria database"}, "values": {"sites": {"Li": {"Vzz_1e21_V_per_m2": 0.0}, "Mg": {"Vzz_1e21_V_per_m2": -0.3, "asymmetry": 0.0, "isotope": "25Mg", "quadrupole_coupling_size_MHz": 1.45, "highest_NQR_line_MHz": 0.436}, "Hg1": {"Vzz_1e21_V_per_m2": -0.27, "asymmetry": 0.0, "Vzz_axis": "along c (along its bonds to Li and Mg)", "isotope": "201Hg", "quadrupole_coupling_size_MHz": 2.49, "highest_NQR_line_MHz": 1.24}, "Hg2": {"Vzz_1e21_V_per_m2": 0.58, "asymmetry": 0.0, "Vzz_axis": "along c (along its bonds to Cd and Li)", "isotope": "201Hg", "quadrupole_coupling_size_MHz": 5.44, "highest_NQR_line_MHz": 2.72}, "Cd": {"Vzz_1e21_V_per_m2": 1.37, "asymmetry": 0.0}}}, "ground_state": {"method": "r²SCAN", "program": "dft", "energy_above_hull_meV_per_atom": 3, "magnetic_order": "none"}, "notes_on_the_results": {"notes": ["At Hg1, a coarser mesh of k-points changes the gradient by 8%.", "At Hg2, a coarser mesh of k-points changes the gradient by 15%.", "At Li, Vzz is under 0.005 in size, and is counted as zero.", "At Mg and Cd, a coarser mesh of k-points may change the gradient by up to a quarter, or by 0.04 × 10²¹ V/m² where it is small.", "We haven't compared a gradient at Hg1 and Hg2 with measurement, so the known error doesn't cover it."]}, "run_times": {"this_property": ["r²SCAN single point with electric field gradients (8 atoms, 2,916 k-points): 2.4 min on 4 vCPUs (Intel Xeon).", "r²SCAN single point with electric field gradients on a coarser k-mesh as a check (8 atoms, 1,323 k-points): 52 s on 4 vCPUs (Intel Xeon).", "Together these used 13 vCPU-minutes."]}}